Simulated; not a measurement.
{"title": "The residual resistivity of amorphous Co35Al65", "composition, at.%": {"Co": 35.0, "Al": 65.0}, "series": ["The residual resistivity of amorphous Co–Al"], "method": "The Kubo–Greenwood formula, summed by our own script on the levels and velocities of plane-wave PAW DFT in VASP 6.6.1, in PBEsol, r²SCAN and LDA, all on structures that PBEsol relaxed at 400 eV on 2×2×2 k-points. Each method has one self-consistent run on each cell, on 8 other inequivalent k-points, at 400 eV, with a Gaussian smearing of 0.1 eV and the PBE PAW datasets Al and Co. The moments are collinear and began parallel, but were free to turn over, and no other magnetic order was tried. Each spin's resistivity is fitted alone, and the two are combined in parallel, as if no spin flipped. PBEsol comes first, since r²SCAN tends to overestimate metals' moments. Since weak moments are easily lost, each run's charge first settled without spin, and moments of 0.8 μB on each Co then had 20 steps of plain mixing, before Pulay's. The atoms' relaxation lacked that care, and may have had smaller moments or none. A periodic cell conducts perfectly by itself, so each one's conductivity, as a mean over directions, was summed with an added scattering rate η of 0.1 to 0.5 eV (a Lorentzian's half width), and fitted to 1/(ρ + aη) + cη. The result is the cells' mean ρ, and the extrapolation is our own. The atoms are at rest, so it leaves out phonons, as well as grain boundaries, surfaces, spin–orbit coupling and localisation beyond the cell.", "structures found by": "Three glasses of 140 atoms in a cube were quenched on the learned potential PET-MAD-XS, which has no spin, with every mass set to 40 u. Each random packing was held at 3200 K for 4 ps, cooled to 960 K at a fixed volume, in 20 ps, and then further at zero pressure. The learned potential PET-MAD relaxed its atoms, and PBEsol then relaxed those and its volume. That is a far faster quench than any real one, and a deposited film may be less dense, differently ordered, partly crystalline or of several phases.", "our tests": "We haven't tested the size of the glass's cell, or the speed of its quench.", "lab check": "This method missed its lab check on glasses. r²SCAN (or PBEsol, for one with moments) was off by a factor of 1.5 on average, where our limit for passing is 1.35, against the measured resistivities of 14 amorphous alloys of transition metals with Si, Al or N. It was too low for 12 of them, and sevenfold too low for the richest in Si. It also put two of Ti with Si in the wrong order, among three pairs that differ only in composition. All were of two elements, only one had N, and none had Cu, Ru, Rh, Ir, B, C, O or two transition metals.", "doubts": ["Its moments began parallel, and its electrons' spins never flip. Unaligned moments or spin–orbit coupling could raise the value. r²SCAN tends to overestimate metals' moments."], "results": {"PBEsol": {"the residual resistivity, in µΩ·cm": 200, "the same from each cell alone, µΩ·cm": [200, 192, 207], "the same from η of 0.2 to 0.6 eV, µΩ·cm": 201, "the same for each spin alone, along the starting moments and against them, as a mean over the cells with spin, µΩ·cm": [400, 400], "states at the Fermi level, per eV and atom": 0.5, "mean and largest size of an atom's moment, μB": [0.0, 0.14]}, "r²SCAN": {"the residual resistivity, in µΩ·cm": 233, "the same from each cell alone, µΩ·cm": [242, 212, 246], "the same from η of 0.2 to 0.6 eV, µΩ·cm": 231, "the same for each spin alone, along the starting moments and against them, as a mean over the cells with spin, µΩ·cm": [390, 600], "states at the Fermi level, per eV and atom": 0.4, "mean and largest size of an atom's moment, μB": [0.11, 1.18], "each cell's net moment and the sum of its atoms' moments' sizes, μB": [[12.1, 14.6], [16.3, 19.3], [9.0, 11.6]]}, "LDA": {"the residual resistivity, in µΩ·cm": 195, "the same from each cell alone, µΩ·cm": [195, 188, 203], "the same from η of 0.2 to 0.6 eV, µΩ·cm": 196, "the same for each spin alone, along the starting moments and against them, as a mean over the cells with spin, µΩ·cm": [390, 390], "states at the Fermi level, per eV and atom": 0.5, "mean and largest size of an atom's moment, μB": [0.0, 0.01], "each cell's net moment and the sum of its atoms' moments' sizes, μB": [[0.0, 0.0], [0.0, 0.0], [0.0, 0.0]]}}, "the methods' range, as % of their mean": 18, "each element's rough share of the states at the Fermi level within the atoms' spheres, in PBEsol, %": {"Co": 91, "Al": 9}, "the relaxed cells, in PBEsol": {"density, g/cm³": 4.78, "shortest and typical distance from an atom of the first element to the nearest of the second, Å": {"Co–Co": [2.25, 2.63], "Co–Al": [2.23, 2.35], "Al–Al": [2.45, 2.6]}}, "the first cell": {"vectors, Å": [[12.248, 0.0, 0.0], [0.0, 12.248, 0.0], [0.0, 0.0, 12.248]], "atoms, Å": [["Al", 4.78, 10.69, 8.45], ["Al", 9.52, 3.76, 9.09], ["Al", 2.94, 6.45, 5.2], ["Al", 7.07, 9.02, 4.34], ["Al", 9.19, 0.24, 2.86], ["Al", 3.08, 2.41, 7.02], ["Al", 0.68, 6.05, 8.11], ["Al", 0.59, 12.2, 9.92], ["Al", 7.5, 6.27, 3.78], ["Al", 1.24, 0.47, 3.42], ["Al", 5.46, 5.46, 10.75], ["Al", 4.57, 4.3, 8.41], ["Al", 0.76, 4.26, 4.69], ["Al", 5.17, 3.0, 2.21], ["Al", 8.5, 8.41, 1.81], ["Al", 4.32, 10.01, 11.96], ["Al", 4.61, 8.31, 6.99], ["Al", 6.43, 5.17, 6.83], ["Al", 4.34, 1.34, 0.23], ["Al", 11.66, 8.01, 10.45], ["Al", 8.91, 4.09, 3.84], ["Al", 2.49, 10.3, 9.99], ["Al", 6.95, 6.26, 0.69], ["Al", 7.06, 7.59, 6.56], ["Al", 10.65, 6.03, 4.53], ["Al", 2.7, 0.41, 5.39], ["Al", 8.97, 2.23, 11.26], ["Al", 1.51, 8.56, 3.86], ["Al", 2.4, 6.15, 0.79], ["Al", 5.08, 5.39, 3.15], ["Al", 4.17, 8.15, 9.89], ["Al", 1.66, 1.69, 0.95], ["Al", 6.59, 3.57, 12.16], ["Al", 9.62, 7.6, 6.52], ["Al", 11.26, 4.49, 2.37], ["Al", 2.74, 12.19, 8.1], ["Al", 4.89, 11.55, 4.37], ["Al", 12.06, 0.03, 0.03], ["Al", 4.09, 8.96, 4.46], ["Al", 11.09, 2.32, 1.0], ["Al", 9.11, 11.81, 6.3], ["Al", 8.1, 6.24, 8.79], ["Al", 3.74, 11.64, 1.8], ["Al", 5.51, 7.89, 2.33], ["Al", 0.25, 0.15, 7.19], ["Al", 6.43, 10.57, 10.54], ["Al", 9.59, 10.11, 4.28], ["Al", 2.7, 4.05, 2.44], ["Al", 11.67, 6.47, 0.73], ["Al", 6.55, 10.7, 2.32], ["Al", 6.22, 10.56, 6.39], ["Al", 7.31, 2.06, 3.56], ["Al", 7.46, 1.13, 1.02], ["Al", 2.13, 3.97, 9.18], ["Al", 1.81, 8.38, 7.01], ["Al", 10.95, 2.23, 3.73], ["Al", 6.84, 3.53, 9.34], ["Al", 3.22, 6.43, 8.23], ["Al", 0.36, 2.59, 10.88], ["Al", 4.32, 4.28, 5.52], ["Al", 5.05, 1.43, 8.74], ["Al", 1.16, 10.68, 1.56], ["Al", 9.2, 7.05, 11.4], ["Al", 10.67, 10.58, 1.56], ["Al", 2.07, 8.24, 11.68], ["Al", 10.76, 4.46, 11.29], ["Al", 8.21, 10.79, 0.24], ["Al", 9.67, 8.84, 8.68], ["Al", 1.15, 10.56, 5.6], ["Al", 10.39, 11.76, 8.69], ["Al", 7.93, 10.82, 8.51], ["Al", 11.26, 12.19, 4.85], ["Al", 0.19, 9.87, 8.67], ["Al", 6.94, 0.94, 6.09], ["Al", 10.63, 2.03, 7.2], ["Al", 11.0, 8.18, 2.73], ["Al", 10.41, 10.56, 11.09], ["Al", 6.64, 7.82, 10.66], ["Al", 8.27, 3.33, 6.44], ["Al", 0.43, 3.59, 7.04], ["Al", 0.95, 6.24, 3.05], ["Al", 2.78, 1.53, 10.33], ["Al", 8.96, 4.29, 0.94], ["Al", 6.46, 1.03, 10.84], ["Al", 2.88, 3.87, 11.86], ["Al", 10.6, 5.36, 7.24], ["Al", 4.88, 1.96, 4.71], ["Al", 0.8, 5.62, 10.73], ["Al", 11.61, 8.51, 5.35], ["Al", 8.3, 1.34, 8.56], ["Al", 3.16, 8.99, 1.8], ["Co", 1.06, 1.85, 8.61], ["Co", 11.63, 7.89, 7.73], ["Co", 3.49, 10.46, 6.28], ["Co", 6.53, 4.1, 4.7], ["Co", 11.54, 0.36, 2.31], ["Co", 5.39, 7.06, 4.78], ["Co", 8.31, 4.84, 10.84], ["Co", 10.48, 6.13, 9.49], ["Co", 10.73, 1.61, 9.65], ["Co", 0.61, 6.49, 5.62], ["Co", 3.14, 6.02, 10.7], ["Co", 0.43, 1.85, 5.48], ["Co", 8.6, 5.59, 5.9], ["Co", 3.26, 6.95, 2.88], ["Co", 3.29, 1.59, 2.72], ["Co", 12.06, 10.26, 3.6], ["Co", 2.65, 10.71, 3.67], ["Co", 7.06, 4.37, 2.23], ["Co", 9.71, 0.37, 0.42], ["Co", 0.46, 10.05, 11.34], ["Co", 4.65, 5.03, 0.81], ["Co", 8.38, 9.58, 6.4], ["Co", 9.16, 7.85, 4.25], ["Co", 4.7, 0.38, 6.66], ["Co", 2.29, 11.92, 11.9], ["Co", 5.88, 2.81, 7.01], ["Co", 10.64, 3.74, 5.51], ["Co", 1.63, 7.94, 9.41], ["Co", 0.6, 4.17, 0.53], ["Co", 5.62, 6.63, 8.63], ["Co", 7.48, 11.52, 4.4], ["Co", 5.64, 0.7, 2.58], ["Co", 6.58, 9.05, 0.53], ["Co", 8.45, 9.32, 10.61], ["Co", 11.87, 4.02, 9.13], ["Co", 4.35, 11.98, 10.37], ["Co", 9.54, 6.24, 2.21], ["Co", 4.73, 3.03, 10.63], ["Co", 0.75, 2.77, 2.83], ["Co", 4.47, 7.58, 0.07], ["Co", 0.88, 8.21, 1.55], ["Co", 2.43, 4.71, 6.81], ["Co", 8.64, 12.13, 10.4], ["Co", 5.82, 11.7, 0.31], ["Co", 6.48, 9.02, 8.52], ["Co", 11.07, 10.48, 6.7], ["Co", 10.58, 8.56, 0.34], ["Co", 9.13, 1.54, 5.05], ["Co", 2.59, 2.77, 4.67]]}, "run_times": ["melting and quenching, on the learned potential PET-MAD-XS, 3 runs (140 atoms): 1,345 to 1,349 s each on 4 vCPUs (AMD EPYC).", "relaxations with the learned potential PET-MAD, and not DFT, 3 runs (140 atoms): 25 to 31 s each on 4 vCPUs (Intel Xeon).", "PBEsol test for moments, in VASP, 3 runs (140 atoms): 354 to 821 s each on 32 vCPUs (AMD EPYC, Intel Xeon).", "PBEsol relaxation, in VASP, 10 runs (140 atoms): 206 to 1,517 s each on 32 vCPUs (AMD EPYC, Intel Xeon).", "r²SCAN single point with optical matrix elements, in VASP, 3 runs (140 atoms): 3,351 to 4,025 s each on 32 vCPUs (AMD EPYC).", "PBEsol single point with optical matrix elements, in VASP, 3 runs (140 atoms): 1,294 to 1,647 s each on 32 vCPUs (AMD EPYC, Intel Xeon).", "LDA single point with optical matrix elements, in VASP, 3 runs (140 atoms): 1,736 to 1,867 s each on 32 vCPUs (AMD EPYC, Intel Xeon)."]}